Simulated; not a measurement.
{"kind": "the pinning of a ferroelectric domain wall by a point defect", "material": "AlN", "phase": "wurtzite (P6₃mc), whose non-polar parent has flat hexagonal layers. That phase is assumed, and needn't be the stable one, nor switch in practice", "condition": "on its own relaxed lattice", "wall": "180° wall on (10-10), the zigzag inversion boundary IDB*", "defect": "P in place of N, neutral", "site": "at (0.667, 0.333, 0) of the non-polar parent's cell", "method": "Plane-wave PAW DFT at 0 K, with no applied field and no zero-point energy, in our DFT code, whose builds are named with the runs below. The main method is r²SCAN+rVV10, on whose forces the structures were relaxed. The periodic cell has 216 sites and two walls, and is 24 Å long. Its vectors are held at the clean cell's, midway through a step. The defect repeats every 9.3 Å along the wall, one to 93 Å², and every energy is for that area. One wall was put at 4 places, 2.7 Å apart. At each, the defect began on its own site, wherever the switching had carried that, and its diffusion wasn't searched. Deep in a domain the defect lies 7.2 Å or more from either wall. Each time DFT relaxed it, the learned potential PET-MAD then relaxed 11 shaken copies, and DFT tried the lowest other forms that it found, and those from the wall's other places, if any. A wall's stated distance leaves out any slide or lean of under a fifth of a step. At its lowest place, the host's moves and any empty site count from a clean cell whose wall lies only about there, which can shift them by 0.1 Å or more. A climbing elastic band joins each place to the next. It began on the clean wall's path, and on another too where PET-MAD found a lower one from other orders of the moving rows. The wall was held flat, so that all the rows of atoms in one plane reverse together, and PET-MAD proposed the band's steps. A wall that moves row by row meets lower barriers. The values in r²SCAN, PBEsol, LDA and HSE06 are single points on the main method's structures, stretched to each one's own lattice, which tend to agree better than separate relaxations would. Our DFT code's energies are on a shifted 2×2×1 k-mesh, at a cutoff of 540 eV (510 in HSE06). Its search for lower electronic states was on for each of those points, which were closed shells, without spin.", "numerical_checks": "For 55 cases in AlN, GaN and ZnO, a cell of 1.5 or 2 times the area, with longer columns, changed 54 bindings by 0.012 eV on average (7% of their mean size, and 0.15 eV at most, though some under 0.04 eV rose by half or more), and one by 0.22 eV, or 46% (GaN's N vacancy with a charge of +3, which took another form in the wider cell). But the barrier through the defect, less the clean wall's, fell in 46 of the 47 that have one, on average by about 100% of its mean size, and in nine enough to change its sign. For three defects in PbTiO₃, at 2.25 times the area, those two changes were 27% and 87%. For six at HfO₂'s Pbca wall, at twice the area, they were 7% and 104%, and for a charged vacancy the second changed sign. At another of HfO₂'s (010) walls three bindings fell by 8 to 38%, most for a charged vacancy that had held the wall partway through a step. So barriers, and such bindings, hold only for the cell that is named. Other walls of fluorites, and the niobates, hadn't been compared so. In 16 cases VASP's bindings on the same structures differed by 4% on average. Three times as many shaken copies changed none of 15 defects in AlN, HfO₂ and PbTiO₃ by over 1 meV, but shakes can miss a lower form altogether. Only fluorites can have had such starts, and the method says if they did. ", "series": ["The 180° wall on (10-10), the zigzag inversion boundary IDB*, in AlN, on its own relaxed lattice, with a defect at (0.667, 0.333, 0) of the non-polar parent's cell, in a supercell of 216 sites, changing the defect", "The 180° wall on (10-10), the zigzag inversion boundary IDB*, in AlN, with P in place of N, neutral, at (0.667, 0.333, 0) of the non-polar parent's cell, changing the cell's width"], "lab_check": "No measured barrier or binding energy was found, nor any directly measured wall energy, so those are unchecked. The main method met five of six marks on walls' structure and gap, which were set beforehand. At GaN's (10-10) wall one domain's Ga layers lie 7.5 pm along c from the other's N layers, against a measured 8 ± 1 (7% less), and the wall expands by 4.7 pm, against 0 ± 4, which is the miss (1.7% of the planes' spacing; Labat et al., doi:10.1021/acsnano.5b03857). That plane is lower than (11-20), as is seen. The gap there is unchanged within 0.4%, where luminescence suggests a fall of 0.55% (arXiv:1607.04036). That met its mark only barely, so small changes of a gap shouldn't be trusted. In GaN with 31% Sc, the steps between facing columns are 2% larger for the metals, and 15% smaller for N, than those imaged in a film that its authors modelled at that share (arXiv:2312.08645).", "frame": "The wall lies in the xy plane, with the domain A above it and B below, and a step moves it upwards, so that B grows. From the non-polar parent, A's cations are shifted against its anions towards +x, and B's towards −x, and at a 90° wall both towards +z as well. A row is a line of atoms along x.", "meanings": "The binding energy is how far the lowest of the wall's places lies below the defect deep in the domain that it prefers. It's about zero or negative for a defect that repels the wall. The highest climb is the largest rise from any place to a later one as the wall passes, where steps beyond those calculated are taken to have the clean barrier.", "binding_energy_eV": {"r²SCAN+rVV10": 0.032, "r²SCAN": 0.031, "PBEsol": 0.027, "LDA": 0.028, "HSE06": 0.03}, "energy_deep_in_B_less_that_deep_in_A_eV": {"r²SCAN+rVV10": 0.0, "r²SCAN": 0.0, "PBEsol": 0.0, "LDA": 0.0, "HSE06": 0.0}, "clean_wall's_barrier_eV": {"r²SCAN+rVV10": 3.109, "r²SCAN": 3.11, "PBEsol": 2.868, "LDA": 2.976, "HSE06": 3.071}, "barrier_of_the_step_through_the_defect_upwards_and_downwards_eV": {"r²SCAN+rVV10": [3.289, 3.33], "r²SCAN": [3.306, 3.334], "PBEsol": [3.004, 3.065], "LDA": [3.11, 3.175], "HSE06": [3.268, 3.293]}, "highest_climb_to_pass_the_defect_upwards_and_downwards_eV": {"r²SCAN+rVV10": [3.432, 3.464], "r²SCAN": [3.446, 3.477], "PBEsol": [3.145, 3.172], "LDA": [3.252, 3.28], "HSE06": [3.411, 3.441]}, "agreement": "The methods agree on the sign of the defect's binding energy to the wall, and span 16% of the largest value. The methods agree on the sign of the barrier of the step through the defect, as the mean of its two directions, less the clean wall's, and span 21% of the largest value. The methods agree on the sign of the highest climb to pass the defect, in the harder direction, less the clean wall's barrier, and span 18% of the largest value.", "as_the_wall_passes": {"states": ["defect deep in A", "wall 4.5 Å below the defect", "top of band 1", "wall 1.8 Å below the defect", "top of band 2", "wall 0.9 Å above the defect", "top of band 3", "wall 3.6 Å above the defect", "defect deep in B"], "energies_eV": {"r²SCAN+rVV10": [0.0, 0.004, 3.131, 0.144, 3.432, 0.102, 3.229, -0.032, 0.0], "r²SCAN": [0.0, 0.003, 3.128, 0.14, 3.446, 0.113, 3.232, -0.031, 0.0], "PBEsol": [0.0, 0.003, 2.902, 0.141, 3.145, 0.08, 2.974, -0.027, 0.0], "LDA": [0.0, 0.003, 3.008, 0.142, 3.252, 0.078, 3.078, -0.028, 0.0], "HSE06": [0.0, 0.003, 3.093, 0.143, 3.411, 0.118, 3.195, -0.03, 0.0]}}, "in_r²SCAN+rVV10": {"clean_wall_energy_mJ_per_m2": 257, "single_domain": {"lattice_Å": {"a": 3.104, "c": 4.973}, "change_of_polarisation_as_the_wall_passes_by_Berry_phases_µC_per_cm2": 269.7}, "deep_in_A": {"P in place of N": {"distances_to_the_nearest_counter_ions_Å": [2.18, 2.18, 2.18, 2.22, 3.05], "Bader_charge": -2.37}, "furthest_move_of_a_host_atom": "Al, by 0.35 Å"}, "deep_in_B": {"P in place of N": {"distances_to_the_nearest_counter_ions_Å": [2.17, 2.18, 2.18, 2.22, 3.05], "Bader_charge": -2.37}, "furthest_move_of_a_host_atom": "Al, by 0.35 Å"}, "at_the_lowest_of_the_wall's_places": {"P in place of N": {"distances_to_the_nearest_counter_ions_Å": [2.18, 2.18, 2.19, 2.22, 3.04], "Bader_charge": -2.37}, "furthest_move_of_a_host_atom": "Al, by 0.34 Å"}}, "from_the_last_filled_level_to_the_first_empty_one_on_the_k-mesh_deep_in_A_deep_in_B_and_at_the_lowest_place_eV": {"r²SCAN+rVV10": [4.85, 4.85, 4.82], "HSE06": [5.49, 5.49, 5.47], "with_the_walls_and_no_defect": {"r²SCAN+rVV10": 5.5, "HSE06": 6.26}}, "structure_in_r²SCAN+rVV10": {"about": "The atoms within 3.9 Å of the defect at the lowest of the wall's places, in Å from it.", "atoms": ["P 0.000 0.000 0.000", "Al -0.712 1.758 -1.066", "Al -0.712 -1.758 -1.066", "Al -0.727 0.000 2.069", "Al 2.217 0.000 -0.035", "Al -3.041 0.000 -0.036", "N 2.559 0.000 1.820", "N -0.022 -3.153 -0.042", "N -0.022 3.153 -0.042", "N -0.045 -1.587 2.729", "N -0.045 1.588 2.729", "N -2.583 0.000 1.827", "N 2.561 -1.592 -0.961", "N 2.561 1.592 -0.961", "N -2.587 -1.598 -0.968", "N -2.587 1.598 -0.968", "N -0.024 1.598 -2.796", "N -0.024 -1.598 -2.797", "Al 1.886 -1.542 2.645", "Al 1.886 1.542 2.645", "Al -0.610 -3.098 1.769", "Al -0.610 3.099 1.769", "Al 1.878 -3.096 -0.050", "Al 1.878 3.096 -0.050", "Al 1.882 1.560 -2.724", "Al 1.882 -1.560 -2.724", "Al -0.606 0.000 -3.629"]}, "run_times": ["r²SCAN+rVV10 relaxation of the unit cell in our DFT code, with starts or steps proposed by the learned potential PET-MAD, and its Berry phases (4 atoms): 26 s on 8 vCPUs (AMD EPYC).", "r²SCAN+rVV10 relaxations and elastic bands of a clean wall in our DFT code, with starts or steps proposed by the learned potential PET-MAD (36 atoms): 259 s on 8 vCPUs (AMD EPYC).", "r²SCAN+rVV10 single points in our DFT code, with a search for lower electronic states, 2 runs (36 to 216 atoms): 39 to 346 s each on 8 vCPUs (AMD EPYC).", "r²SCAN+rVV10 relaxations and elastic bands of the clean wall in the defect's cell, in our DFT code, with starts or steps proposed by the learned potential PET-MAD (216 atoms): 1,138 s on 16 vCPUs (AMD EPYC).", "r²SCAN+rVV10 relaxations of the defect with the wall at one place, in our DFT code, with starts or steps proposed by the learned potential PET-MAD, 6 runs (216 atoms): 103 to 139 s each on 16 vCPUs (AMD EPYC).", "r²SCAN+rVV10 relaxations in our DFT code, where the defect's forms at the wall's places differed, from each other's: 5 s on 16 vCPUs (AMD EPYC).", "r²SCAN+rVV10 elastic bands of one step of the wall, in our DFT code, with starts or steps proposed by the learned potential PET-MAD, 3 runs (216 atoms): 741 to 2,166 s each on 16 vCPUs (AMD EPYC).", "r²SCAN relaxation of the unit cell in our DFT code, with starts or steps proposed by the learned potential PET-MAD, and its Berry phases (4 atoms): 22 s on 8 vCPUs (AMD EPYC).", "r²SCAN single points in our DFT code, with a search for lower electronic states (216 atoms): 166 s on 8 vCPUs (AMD EPYC).", "PBEsol relaxation of the unit cell in our DFT code, with starts or steps proposed by the learned potential PET-MAD, and its Berry phases (4 atoms): 20 s on 8 vCPUs (AMD EPYC).", "PBEsol single points in our DFT code, with a search for lower electronic states (216 atoms): 149 s on 8 vCPUs (AMD EPYC).", "LDA relaxation of the unit cell in our DFT code, with starts or steps proposed by the learned potential PET-MAD, and its Berry phases (4 atoms): 17 s on 8 vCPUs (AMD EPYC).", "LDA single points in our DFT code, with a search for lower electronic states (216 atoms): 111 s on 8 vCPUs (AMD EPYC).", "HSE06 relaxation of the unit cell in our DFT code, with starts or steps proposed by the learned potential PET-MAD (4 atoms): 19 s on 8 vCPUs (AMD EPYC).", "HSE06 single points in our DFT code, with a search for lower electronic states, 2 runs (216 atoms): 57 to 96 s each on one H200.", "r²SCAN+rVV10 single points in our DFT code, with a search for lower electronic states (216 atoms): 330 s on 16 vCPUs (AMD EPYC).", "r²SCAN single points in our DFT code, with a search for lower electronic states (216 atoms): 231 s on 16 vCPUs (AMD EPYC).", "PBEsol single points in our DFT code, with a search for lower electronic states (216 atoms): 192 s on 16 vCPUs (AMD EPYC).", "LDA single points in our DFT code, with a search for lower electronic states (216 atoms): 155 s on 16 vCPUs (AMD EPYC)."]}